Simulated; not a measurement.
{"formula": "C14H28N2O6", "space_group": "P-1", "property": "electric field gradients and quadrupole couplings", "method": {"name": "r²SCAN+rVV10", "program": "dft", "known_error": "In our tests on 74 crystals, 83 quadrupole couplings of various elements lay typically 10% from the measured ones, and within 25% four times in five, though small ones can be far off."}, "notes": ["The gradients are for atoms at rest. Vzz is the tensor's principal value of largest size. A coupling is the size of eQVzz/h, for the isotope's tabulated quadrupole moment Q (Stone, IAEA, INDC(NDS)-0833, 2021). A site's number counts its element's sites in the structure's order.", "Our tests had no ²H, and no ¹⁴N in a molecule. Where water or a CH₃, NH₃ or NH₄ group turns, a measured coupling is an average, and can be far smaller.", "The remaining notes are on the crystal's structure and ground state.", "In a crystal of molecules, the gap in r²SCAN+rVV10 was typically 35 to 45% narrower than by G₀W₀ in our tests."], "caution": "Some of these results are doubtful; see the notes after them.", "values": {"sites": {"C1": {"Vzz_1e21_V_per_m2": -0.47, "asymmetry": 0.7}, "C2": {"Vzz_1e21_V_per_m2": -0.52, "asymmetry": 0.75}, "C3": {"Vzz_1e21_V_per_m2": 4.05, "asymmetry": 0.32}, "C4": {"Vzz_1e21_V_per_m2": 3.63, "asymmetry": 0.27}, "C5": {"Vzz_1e21_V_per_m2": 3.64, "asymmetry": 0.38}, "C6": {"Vzz_1e21_V_per_m2": 3.37, "asymmetry": 0.21}, "C7": {"Vzz_1e21_V_per_m2": 3.28, "asymmetry": 0.21}, "H1": {"Vzz_1e21_V_per_m2": 2.63, "asymmetry": 0.02, "isotope": "2H", "quadrupole_coupling_size_MHz": 0.182, "highest_NQR_line_MHz": 0.137}, "H2": {"Vzz_1e21_V_per_m2": 2.55, "asymmetry": 0.07, "isotope": "2H", "quadrupole_coupling_size_MHz": 0.176, "highest_NQR_line_MHz": 0.135}, "H3": {"Vzz_1e21_V_per_m2": 2.57, "asymmetry": 0.06, "isotope": "2H", "quadrupole_coupling_size_MHz": 0.178, "highest_NQR_line_MHz": 0.136}, "H4": {"Vzz_1e21_V_per_m2": 2.77, "asymmetry": 0.03, "isotope": "2H", "quadrupole_coupling_size_MHz": 0.192, "highest_NQR_line_MHz": 0.145}, "H5": {"Vzz_1e21_V_per_m2": 2.71, "asymmetry": 0.04, "isotope": "2H", "quadrupole_coupling_size_MHz": 0.187, "highest_NQR_line_MHz": 0.143}, "H6": {"Vzz_1e21_V_per_m2": 1.82, "asymmetry": 0.03, "isotope": "2H", "quadrupole_coupling_size_MHz": 0.126, "highest_NQR_line_MHz": 0.095}, "H7": {"Vzz_1e21_V_per_m2": 2.76, "asymmetry": 0.07, "isotope": "2H", "quadrupole_coupling_size_MHz": 0.191, "highest_NQR_line_MHz": 0.147}, "H8": {"Vzz_1e21_V_per_m2": 2.74, "asymmetry": 0.01, "isotope": "2H", "quadrupole_coupling_size_MHz": 0.189, "highest_NQR_line_MHz": 0.142}, "H9": {"Vzz_1e21_V_per_m2": 2.66, "asymmetry": 0.05, "isotope": "2H", "quadrupole_coupling_size_MHz": 0.184, "highest_NQR_line_MHz": 0.14}, "H10": {"Vzz_1e21_V_per_m2": 2.59, "asymmetry": 0.07, "isotope": "2H", "quadrupole_coupling_size_MHz": 0.179, "highest_NQR_line_MHz": 0.137}, "H11": {"Vzz_1e21_V_per_m2": 2.58, "asymmetry": 0.06, "isotope": "2H", "quadrupole_coupling_size_MHz": 0.178, "highest_NQR_line_MHz": 0.136}, "H12": {"Vzz_1e21_V_per_m2": 2.72, "asymmetry": 0.06, "isotope": "2H", "quadrupole_coupling_size_MHz": 0.188, "highest_NQR_line_MHz": 0.143}, "H13": {"Vzz_1e21_V_per_m2": 1.7, "asymmetry": 0.05, "isotope": "2H", "quadrupole_coupling_size_MHz": 0.117, "highest_NQR_line_MHz": 0.09}, "H14": {"Vzz_1e21_V_per_m2": 2.67, "asymmetry": 0.06, "isotope": "2H", "quadrupole_coupling_size_MHz": 0.184, "highest_NQR_line_MHz": 0.141}, "O1": {"Vzz_1e21_V_per_m2": -12.4, "asymmetry": 0.58, "isotope": "17O", "quadrupole_coupling_size_MHz": 7.69, "highest_NQR_line_MHz": 2.18}, "O2": {"Vzz_1e21_V_per_m2": -19.1, "asymmetry": 0.88, "isotope": "17O", "quadrupole_coupling_size_MHz": 11.8, "highest_NQR_line_MHz": 3.19}, "O3": {"Vzz_1e21_V_per_m2": -12.1, "asymmetry": 0.54, "isotope": "17O", "quadrupole_coupling_size_MHz": 7.51, "highest_NQR_line_MHz": 2.14}, "N": {"Vzz_1e21_V_per_m2": -3.51, "asymmetry": 0.85, "Vzz_axis": "at 40° to the line to its nearest atom, an H", "isotope": "14N", "quadrupole_coupling_size_MHz": 1.74, "highest_NQR_line_MHz": 1.67}}}, "structure": {"cell": {"a": 5.74, "b": 7.407, "c": 9.586, "alpha": 79.56, "beta": 77.72, "gamma": 81.35}, "sites": [["C", "2i", 0.0134, 0.2623, 0.428], ["C", "2i", 0.0942, 0.0554, 0.4497], ["C", "2i", 0.2013, 0.3763, 0.3298], ["C", "2i", 0.2036, 0.1718, 1.0054], ["C", "2i", 0.2782, 0.0797, 0.777], ["C", "2i", 0.3373, 0.3389, 0.9463], ["C", "2i", 0.4172, 0.2425, 0.7093], ["H", "2i", 0.0253, 0.6875, 0.4674], ["H", "2i", 0.0105, 0.2072, 1.0051], ["H", "2i", 0.0885, 0.1177, 0.7678], ["H", "2i", 0.1351, 0.0081, 0.3444], ["H", "2i", 0.1545, 0.7094, 0.6127], ["H", "2i", 0.1441, 0.4411, 0.7786], ["H", "2i", 0.2289, 0.1205, 0.1158], ["H", "2i", 0.2628, 0.0284, 0.4899], ["H", "2i", 0.2602, 0.4529, 1.006], ["H", "2i", 0.352, 0.9601, 0.7231], ["H", "2i", 0.4007, 0.2876, 0.5964], ["H", "2i", 0.3932, 0.7914, 0.2849], ["H", "2i", 0.4271, 0.5103, 0.7468], ["H", "2i", 0.4734, 0.6955, 0.047], ["O", "2i", 0.133, 0.5194, 0.2476], ["O", "2i", 0.2952, 0.0246, 0.9248], ["O", "2i", 0.4182, 0.3244, 0.3382], ["N", "2i", 0.3239, 0.3982, 0.7915]], "relaxed_in": "r²SCAN+rVV10", "starting_structure": "a measured one from the Crystallography Open Database"}, "ground_state": {"method": "r²SCAN+rVV10", "program": "dft", "energy_above_hull_meV_per_atom": 130, "magnetic_order": "none"}, "notes_on_the_results": {"notes": ["By Löwdin's projections, N's p orbital along the axis of Vzz holds 1.44 electrons, and the two across it 1.26 each on average. These counts move charge from anions to cations, so they compare only between sites with like neighbours, and to about 0.03 electron. In our tests an imbalance of under 0.2 electron followed the gradient poorly.", "Where the asymmetry is near 1, Vzz's sign and axis say little."]}, "run_times": {"this_property": ["r²SCAN+rVV10 single point with electric field gradients (50 atoms, 105 k-points): 17 s on 16 vCPUs (AMD EPYC).", "r²SCAN+rVV10 single point (50 atoms, 105 k-points): 23 s on 16 vCPUs (AMD EPYC).", "Together these used 11 vCPU-minutes."]}}